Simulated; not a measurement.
{"material": "amorphous SiO₂/largely crystalline HfO₂ with an oxide layer of 50% Rb and 50% Zr", "family": "dipole layers between amorphous silica and largely crystalline hafnia", "design": {"dopant": "Rb", "codopant": "Zr", "share": 50}, "added_cations_1e14_per_cm2": {"Rb": 3.63, "Zr": 3.63}, "method": "Learned potentials made this structure. NEP89 quenched the two films, and PET-MAD relaxed them, and then, with every mass set to 25 u, melted the middle of the stack at 5000 K, held it at 3200 K for 4.5 ps, cooled it to 1400 K in 9 ps and then to 100 K, and relaxed it. r²SCAN at 500 eV (PAW, Γ point, dipole correction) then relaxed it for up to 12 steps, towards 0.12 eV/Å. Atoms tagged 0 stayed where the potentials put them, and those tagged 2 moved as one body. The undoped stacks' and crystalline oxides' values were calculated beforehand in the DFT code, with the same PAW files. A threshold shift is the vacuum step of a blank, which is the same stack with a layer of HfO₂, less this stack's.", "check_against_measurements": "This method missed its check: for six elements, differences between mean shifts were 0.32 V off, where 0.25 was allowed and predicting no change gives 0.44. That supports a large change's direction, and not its size. The other quantities are unchecked. No measured shift was compared for Rb. No measured shift was compared for Zr.", "limits": "There is no silicon channel, gate metal or fixed charge, and the layer was put at the interface by hand. The potentials have no explicit long-range electrostatics. PET-MAD's energies favour large dipoles more than r²SCAN's do, so it probably exaggerates differences between layers. The slab's free faces can set its gap. The melt's height is fixed by an assumed volume for each oxide, which the added thickness mostly repeats.", "note": "This is one small glass. Its step scatters from glass to glass by 0.6 to 1.2 V, depending on the layer, so only the mean of many is a prediction. A state's shares are as the DFT code divides it among the atoms, and another division would give other shares.", "zero_of_the_shifts": "The blank only adds HfO₂ to HfO₂, which should shift nothing, yet its vacuum step lies 0.26 ± 0.05 V from that of the stack with no layer, for an unknown cause. So the zero of these shifts is unsure by about that much, and those from the blank were mostly more negative than the measured ones.", "threshold_shift_of_all_cells_V": {"mean": -1.13, "standard_error": 0.084, "cells": 127, "mean_from_the_stack_with_no_layer": -0.869}, "r2SCAN": {"vacuum_step_hafnia_less_silica_eV": -1.808, "slab_gap_eV": 3.109, "highest_filled_state_shares": {"O": 0.92, "Si": 0.05, "Hf": 0.0, "Zr": 0.0, "Rb": 0.02}, "lowest_empty_state_shares": {"O": 0.39, "Si": 0.0, "Hf": 0.61, "Zr": 0.0, "Rb": 0.0}, "threshold_shift_V": 1.06, "largest_force_left_eV_per_angstrom": 0.078, "dopants": {"Rb": {"effective_coordination_number": 5.52, "oxygen_bond_angstrom": 2.951, "share_of_its_oxygens_on_Si": 0.57, "share_of_its_oxygens_on_Hf": 0.57}, "Zr": {"effective_coordination_number": 4.62, "oxygen_bond_angstrom": 2.025, "share_of_its_oxygens_on_Si": 0.22, "share_of_its_oxygens_on_Hf": 0.78}}, "Si_O_Si_bridges": 43, "oxygens_on_one_Si": 10, "O_O_bonds": 0}, "structure_from_the_learned_potentials": {"cell_angstrom": [10.5, 10.5, 29.0], "elements": "O Si Si O Si Si O O O O O O O O Si Si O Si O O Si O Si O O O O O O O O O Si Si Si Si O Si O O O O O O O O O Si Si Si O O Si O Si Si Si O O Si O Si O O O O O O O O Si O O O O Hf O Hf Hf O O Hf O O Hf O O O O O O O O O Hf O O O O Hf Hf O Hf Hf Hf O O Hf O Hf O O Hf Hf Hf O Hf O Hf Hf O Hf O O O O O O O O O O O O Hf O O Hf O O Hf Hf O O O Zr O O O Zr Rb O Zr Rb O O Zr O O Rb O Rb", "tags": "001111010100100111101010100001111000001110011111100001000101111000001001212112212111211222221112121212211222212222211212111111122121111222211212111111111111111111", "positions_angstrom": [[3.792, 8.636, 7.553], [7.759, 6.128, 5.82], [9.632, 1.094, 9.348], [6.257, 9.396, 12.002], [10.315, 8.786, 8.672], [1.511, 9.96, 10.544], [2.529, 9.743, 5.624], [4.296, 5.056, 9.773], [0.84, 8.974, 7.427], [9.57, 7.396, 8.687], [9.82, 1.981, 7.955], [0.315, 0.647, 5.935], [0.553, 0.734, 10.245], [5.934, 2.507, 5.529], [5.158, 8.145, 8.294], [5.875, 0.432, 11.775], [8.544, 5.603, 12.602], [3.189, 1.046, 8.968], [4.32, 0.861, 11.876], [5.305, 6.587, 7.912], [2.023, 9.172, 13.609], [7.894, 6.068, 7.431], [5.266, 4.065, 10.679], [7.062, 10.428, 5.484], [5.998, 3.054, 9.685], [6.581, 5.103, 5.372], [7.075, 1.338, 7.682], [5.059, 8.904, 5.246], [7.426, 7.683, 5.411], [5.068, 8.312, 9.875], [0.802, 8.628, 9.96], [6.272, 0.603, 10.213], [7.814, 5.74, 11.162], [0.003, 4.905, 5.959], [1.467, 10.311, 6.708], [2.9, 5.617, 5.753], [6.392, 8.9, 7.551], [5.436, 4.038, 5.837], [4.272, 3.496, 11.824], [4.734, 7.367, 12.322], [6.901, 1.495, 15.74], [0.161, 3.307, 5.805], [8.515, 2.015, 5.633], [6.472, 4.816, 11.472], [2.295, 7.608, 13.864], [2.224, 2.041, 12.825], [2.914, 2.223, 10.088], [5.923, 1.91, 14.452], [6.099, 1.602, 8.96], [7.073, 1.446, 6.063], [10.377, 5.223, 7.558], [4.625, 1.343, 8.261], [3.629, 8.592, 5.917], [8.705, 5.284, 9.867], [6.535, 8.962, 5.912], [9.963, 1.967, 6.335], [4.356, 5.309, 8.177], [3.39, 9.849, 14.155], [9.2, 5.596, 5.238], [3.345, 2.142, 11.68], [2.96, 10.187, 9.85], [5.79, 8.018, 11.31], [9.326, 10.046, 8.788], [1.372, 5.433, 5.285], [4.016, 4.548, 5.166], [2.956, 5.472, 7.378], [5.168, 4.098, 7.452], [2.117, 0.875, 7.782], [8.65, 1.782, 10.331], [3.246, 7.139, 5.345], [9.157, 5.873, 8.41], [6.522, 1.215, 13.072], [4.32, 7.488, 23.834], [6.56, 3.834, 17.887], [0.822, 10.302, 23.789], [6.002, 0.186, 19.746], [9.569, 1.325, 16.976], [0.822, 3.682, 22.299], [4.322, 8.934, 22.312], [1.469, 2.92, 15.497], [6.074, 5.097, 21.818], [2.439, 4.922, 19.604], [7.692, 7.912, 16.676], [5.851, 6.337, 14.58], [4.321, 3.681, 22.302], [7.834, 3.811, 20.252], [0.514, 6.152, 19.273], [6.074, 10.347, 21.828], [0.821, 5.047, 23.774], [7.82, 10.301, 23.789], [7.824, 5.048, 23.774], [2.572, 5.096, 21.818], [9.712, 3.693, 17.933], [4.39, 1.74, 14.944], [0.891, 2.427, 17.382], [7.819, 2.244, 23.83], [1.674, 0.679, 16.605], [7.819, 7.488, 23.833], [1.728, 9.512, 12.062], [6.071, 6.343, 23.404], [7.603, 7.895, 18.599], [4.32, 2.242, 23.832], [0.822, 8.935, 22.315], [8.055, 2.888, 16.952], [2.467, 1.303, 14.752], [2.572, 2.567, 22.017], [9.572, 7.821, 22.023], [7.822, 8.934, 22.313], [9.57, 10.347, 21.833], [6.255, 4.901, 19.542], [6.071, 7.82, 22.022], [2.571, 10.348, 21.83], [9.571, 6.342, 23.404], [9.57, 1.1, 23.414], [2.571, 6.343, 23.404], [8.195, 6.138, 19.245], [9.602, 4.739, 19.677], [0.822, 2.244, 23.829], [9.502, 0.142, 19.666], [6.071, 1.096, 23.411], [6.045, 3.486, 14.16], [4.311, 8.096, 18.218], [0.83, 9.199, 20.212], [2.251, 3.762, 18.044], [0.83, 3.801, 20.271], [4.36, 4.292, 20.049], [4.304, 1.198, 19.515], [9.571, 2.568, 22.019], [4.326, 10.3, 23.786], [4.395, 9.186, 20.184], [4.323, 5.047, 23.775], [0.667, 8.1, 16.651], [0.936, 10.151, 14.365], [0.832, 1.13, 19.22], [2.62, 0.155, 19.755], [9.572, 5.096, 21.817], [6.07, 2.568, 22.018], [7.82, 3.683, 22.3], [2.572, 7.822, 22.022], [5.797, 6.817, 18.862], [4.495, 7.912, 14.366], [2.571, 1.098, 23.412], [7.772, 9.19, 20.206], [0.822, 7.488, 23.833], [2.901, 6.743, 18.789], [7.127, 9.706, 15.985], [2.646, 9.323, 18.286], [7.778, 1.109, 19.248], [8.86, 9.889, 15.107], [7.172, 5.06, 14.077], [0.414, 5.686, 15.112], [4.157, 7.657, 16.335], [1.064, 7.942, 18.568], [2.259, 6.49, 11.182], [8.317, 4.204, 15.507], [7.166, 7.207, 10.948], [10.462, 9.964, 16.234], [9.534, 9.221, 18.264], [5.892, 9.264, 14.658], [9.532, 1.408, 12.823], [6.06, 9.496, 18.05], [4.2, 4.511, 16.213]]}, "structure_after_r2SCAN": {"cell_angstrom": [10.5, 10.5, 29.0], "elements": "O Si Si O Si Si O O O O O O O O Si Si O Si O O Si O Si O O O O O O O O O Si Si Si Si O Si O O O O O O O O O Si Si Si O O Si O Si Si Si O O Si O Si O O O O O O O O Si O O O O Hf O Hf Hf O O Hf O O Hf O O O O O O O O O Hf O O O O Hf Hf O Hf Hf Hf O O Hf O Hf O O Hf Hf Hf O Hf O Hf Hf O Hf O O O O O O O O O O O O Hf O O Hf O O Hf Hf O O O Zr O O O Zr Rb O Zr Rb O O Zr O O Rb O Rb", "tags": "001111010100100111101010100001111000001110011111100001000101111000001001212112212111211222221112121212211222212222211212111111122121111222211212111111111111111111", "positions_angstrom": [[3.792, 8.636, 7.553], [7.759, 6.128, 5.82], [9.675, 1.096, 9.362], [6.337, 9.414, 11.97], [10.337, 8.778, 8.69], [1.573, 9.939, 10.542], [2.529, 9.743, 5.624], [4.315, 5.06, 9.771], [0.84, 8.974, 7.427], [9.576, 7.395, 8.708], [9.82, 1.981, 7.955], [0.315, 0.647, 5.935], [0.614, 0.713, 10.247], [5.934, 2.507, 5.529], [5.158, 8.145, 8.294], [6.013, 0.463, 11.731], [8.678, 5.649, 12.51], [3.195, 1.047, 8.961], [4.465, 0.917, 11.816], [5.305, 6.587, 7.912], [2.302, 9.226, 13.579], [7.894, 6.068, 7.431], [5.326, 4.1, 10.66], [7.062, 10.428, 5.484], [6.024, 3.049, 9.684], [6.581, 5.103, 5.372], [7.075, 1.338, 7.682], [5.059, 8.904, 5.246], [7.426, 7.683, 5.411], [5.094, 8.312, 9.878], [0.842, 8.617, 9.967], [6.377, 0.59, 10.159], [7.876, 5.766, 11.111], [0.003, 4.905, 5.959], [1.467, 10.311, 6.708], [2.9, 5.617, 5.753], [6.392, 8.9, 7.551], [5.436, 4.038, 5.837], [4.345, 3.533, 11.817], [4.917, 7.33, 12.314], [7.203, 1.613, 15.676], [0.161, 3.307, 5.805], [8.515, 2.015, 5.633], [6.531, 4.872, 11.409], [2.582, 7.676, 13.897], [2.352, 2.044, 12.793], [2.949, 2.234, 10.078], [6.199, 1.996, 14.392], [6.102, 1.604, 8.944], [7.073, 1.446, 6.063], [10.377, 5.223, 7.558], [4.625, 1.343, 8.261], [3.629, 8.592, 5.917], [8.739, 5.236, 9.838], [6.535, 8.962, 5.912], [9.963, 1.967, 6.335], [4.356, 5.309, 8.177], [3.693, 9.924, 14.041], [9.2, 5.596, 5.238], [3.457, 2.166, 11.639], [3.012, 10.185, 9.835], [5.9, 8.033, 11.265], [9.358, 10.046, 8.82], [1.372, 5.433, 5.285], [4.016, 4.548, 5.166], [2.956, 5.472, 7.378], [5.168, 4.098, 7.452], [2.117, 0.875, 7.782], [8.74, 1.798, 10.377], [3.246, 7.139, 5.345], [9.157, 5.873, 8.41], [6.7, 1.249, 13.008], [4.77, 7.719, 23.721], [6.941, 4.011, 17.798], [1.272, 10.533, 23.676], [6.419, 0.38, 19.629], [9.927, 1.443, 16.988], [1.272, 3.913, 22.186], [4.772, 9.165, 22.199], [1.811, 3.045, 15.431], [6.524, 5.328, 21.704], [2.877, 5.099, 19.493], [8.152, 8.096, 16.584], [6.164, 6.435, 14.572], [4.771, 3.912, 22.188], [8.275, 4.022, 20.142], [0.96, 6.303, 19.082], [6.524, 10.578, 21.714], [1.271, 5.279, 23.661], [8.269, 10.532, 23.675], [8.274, 5.28, 23.661], [3.022, 5.327, 21.705], [10.098, 3.862, 17.821], [4.674, 1.818, 14.892], [1.262, 2.601, 17.313], [8.269, 2.475, 23.717], [1.996, 0.809, 16.562], [8.269, 7.72, 23.72], [1.876, 9.468, 12.042], [6.52, 6.575, 23.291], [8.049, 8.088, 18.501], [4.769, 2.473, 23.719], [1.272, 9.166, 22.201], [8.409, 2.977, 16.927], [2.755, 1.376, 14.704], [3.022, 2.798, 21.904], [10.022, 8.052, 21.909], [8.271, 9.166, 22.2], [10.02, 10.579, 21.719], [6.691, 5.104, 19.436], [6.52, 8.052, 21.908], [3.021, 10.579, 21.717], [10.02, 6.573, 23.291], [10.02, 1.331, 23.3], [3.021, 6.574, 23.291], [8.64, 6.337, 19.132], [10.039, 4.935, 19.556], [1.271, 2.475, 23.716], [9.918, 0.356, 19.55], [6.521, 1.327, 23.298], [6.342, 3.565, 14.077], [4.74, 8.262, 18.131], [1.282, 9.399, 20.109], [2.661, 3.919, 17.952], [1.26, 4.006, 20.167], [4.801, 4.486, 19.952], [4.73, 1.389, 19.384], [10.02, 2.8, 21.906], [4.775, 10.531, 23.673], [4.842, 9.394, 20.078], [4.772, 5.278, 23.661], [1.067, 8.262, 16.576], [1.261, 10.245, 14.34], [1.258, 1.331, 19.16], [3.051, 0.344, 19.638], [10.022, 5.327, 21.704], [6.519, 2.799, 21.905], [8.27, 3.914, 22.187], [3.022, 8.053, 21.909], [6.247, 7.017, 18.772], [4.791, 7.994, 14.318], [3.021, 1.33, 23.299], [8.212, 9.418, 20.094], [1.271, 7.719, 23.72], [3.348, 6.941, 18.761], [7.452, 9.855, 15.885], [3.091, 9.508, 18.177], [8.178, 1.326, 19.116], [9.19, 10.106, 15.028], [7.471, 5.143, 14.082], [0.677, 5.85, 15.243], [4.495, 7.747, 16.286], [1.508, 8.128, 18.475], [2.362, 6.52, 11.254], [8.658, 4.248, 15.448], [7.277, 7.248, 10.863], [10.777, 10.101, 16.184], [9.982, 9.391, 18.2], [6.198, 9.343, 14.607], [9.761, 1.545, 12.792], [6.483, 9.673, 17.932], [4.497, 4.598, 16.074]]}, "run_times": ["melt and quench of 2 cells with the learned potential PET-MAD, 64 runs (162 atoms): 2,123 to 4,220 s each on 4 vCPUs (AMD EPYC, Intel Xeon).", "r²SCAN relaxation, 127 runs (162 atoms): 100 to 1,238 s each on 16 vCPUs (AMD EPYC, Intel Xeon).", "HSE06 single point, 4 runs (162 atoms): 411 to 592 s each on 16 vCPUs (AMD EPYC)."]}